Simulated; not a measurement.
{"formula": "Ag2Ga2TeS3", "space_group": "C2", "property": "point defect", "of": {"defect": "Ag vacancy"}, "method": {"name": "HSE06 supercell at one k-point, with the atoms held where r²SCAN left them after a search in PBEsol, and corrected for its size", "program": "VASP 6.6.1, with our DFT code for the band gap and the permittivities, and pydefect 0.10.1 for the correction", "known_error": "This sort of defect wasn't checked systematically, but donors' levels deeper than 0.1 eV were 0.3 eV from measured ones on average, and anion vacancies' 0.5 eV; it binds localised holes less deeply than our study in r²SCAN, by up to 2 eV in the widest gaps."}, "notes": ["Charges from +1 to −1 were calculated, in a supercell of 48 atoms whose images lie 10.7 Å apart. There, at one mean-value k-point, away from Γ, VASP relaxed six defect structures with PBEsol, and then, with r²SCAN, the best at each charge that the defect held. A relaxation stops, often at its first step in the second functional, once it is predicted to gain under 4 meV more in the first or 8 meV in the second, and that gain is counted. One that runs out of steps may have up to 50 meV left. The size correction (after Kumagai and Oba) uses a static permittivity of 9.7 to 10.4 by axis.", "The remaining notes are on the crystal's structure and ground state.", "r²SCAN puts Cu's and Ag's filled d levels too high, so such a compound's gap is typically 0.6 to 1.1 eV too narrow, and can close."], "values": {"host_band_gap_eV": 1.92, "stable_charges": [0, -1], "further_charges_may_be_stable": true, "transition_levels": [{"charges": "0/-1", "above_valence_band_eV": 0.1, "below_conduction_band_eV": 1.81}]}, "structure": {"cell": {"a": 12.124, "b": 5.797, "c": 6.044, "beta": 117.53}, "sites": [["Ag", "4c", 0.143, 0, 0.8735], ["Ga", "4c", 0.1292, 0.4557, 0.3928], ["Te", "2a", 0, 0.703, 0], ["S", "2b", 0, 0.2462, 0.5], ["S", "4c", 0.2492, 0.7123, 0.7033]], "relaxed_in": "r²SCAN", "starting_structure": "a calculated one, made by putting other elements into a structure from the Materials Project or the Crystallography Open Database and relaxing it with the learned potential PET-OMat"}, "ground_state": {"method": "r²SCAN", "program": "our DFT code", "energy_above_hull_meV_per_atom": 25, "magnetic_order": "none"}, "notes_on_the_results": {"notes": ["VASP then ran HSE06 on two of the defect's structures and on the perfect cell, with the atoms held. Those are the states that were stable in r²SCAN or might become so, and the hybrid hasn't tested any other charge. The valence-band top is the perfect cell's highest level, moved by r²SCAN's step from its k-point to the true top, and the gap of 1.9 eV is HSE06's by our DFT code. These values leave out spin–orbit coupling, which narrows the ground state's gap by 0.02 eV.", "As the Fermi level rises through the gap, the defect's charge goes from 0 to −1. (0/−1) lies 0.10 eV above the valence-band top and 1.81 eV below the conduction-band bottom. No positive state was found to be stable in the gap (but no starting structure put a second hole into the first one's distortion).", "Counting from the valence-band top, the study from r²SCAN's energies, in the same gap, has (0/−1) at 0.23 eV. That study's energy at a charge of 0 isn't plain r²SCAN's, whose self-interaction tends to spread a carrier. The trapped hole's energy is taken from its orbital, as calculated in the same structure without that carrier.", "At a charge of −1, its 3 nearest S (at first 2.55 to 2.59 Å away) move about 0.05 Å inwards, and its nearest Te (at first 2.79 Å away) moves about 0.3 Å inwards. At a charge of 0, with one unpaired electron and 47% of the atoms' spin on one Te, its 3 nearest S (at first 2.55 to 2.59 Å away) move about 0.1 Å inwards, and its nearest Te (at first 2.79 Å away) moves about 0.2 Å inwards."]}, "run_times": {"this_property": ["Our DFT code, r²SCAN single point (8 atoms, 60 k-points): 7 s on 4 vCPUs (Intel Xeon).", "Our DFT code, HSE06 single point with band energies (8 atoms, 75 k-points, bands at 3 k-points): 1.9 min on 16 vCPUs (Intel Xeon).", "Our DFT code, r²SCAN single point with band energies (8 atoms, 5×5×5 k-mesh, bands at 4 k-points): 16 s on 4 vCPUs (Intel Xeon).", "Our DFT code, r²SCAN DFPT Γ-point phonons, permittivity and Born charges with their ground state (8 atoms, 120 k-points, 8×8×8 k-mesh for the density and further k-points of its own for the field's response): 99 s on 16 vCPUs (AMD EPYC).", "pydefect, finite-size charge corrections, 9 runs: 2 to 3 s each on 4 vCPUs, summing to 21 s.", "Its runs, timed or not, include those on the perfect crystal, and the semilocal search for the defect's structures."]}}